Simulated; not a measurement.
{"formula": "Na3NiO3", "space_group": "P-1", "property": "relaxed structure and formation energy", "method": {"name": "r²SCAN+U (U = 2.4 eV on Ni)", "program": "dft", "known_error": "On oxides and halides with a U in our tests, it missed measured formation enthalpies by 0.03 eV per atom and volumes by 1% on average. Its competing phases and elements may have used any of our builds. Put on one zero, their energies agreed within 0.13 meV per atom in nine of ten, but about one magnetic run in fifty ended in another state."}, "notes": ["A learned potential took the relaxation's first steps, and DFT finished it. No distortion of lower symmetry was looked for, except any that an order of spins or orbitals brings, so the crystal may be unstable against one.", "The hull is built from a list of measured and predicted phases of these elements, in the same method. Most of those were relaxed by a learned potential and then loosely by DFT, which in a few left the potential's cell as it was.", "The energies of the metals with a U, and of O₂, F₂ and Cl₂, each have a shift that is fitted to measured formation enthalpies.", "A label such as Na1 counts that element's sites, in the structure's order.", "The formation energy is relative to bcc Na, Ni's fitted energy and O₂'s fitted energy.", "The relaxed crystal is itself among the listed phases, one from the Materials Project.", "Its gap is called direct or indirect in the zone of the magnetic cell, which is twice as large as the crystal's primitive cell and folds its bands.", "In our tests on oxides, the gap in r²SCAN with a U missed measured ones by 0.5 eV on average, and was about as often too wide as too narrow.", "r²SCAN+U can choose the wrong magnetic order, or give one to a crystal that really has none."], "caution": "Some of these results are doubtful; see the notes after them.", "structure": {"cell": {"a": 5.712, "b": 5.816, "c": 6.288, "alpha": 64.71, "beta": 89.17, "gamma": 85.99}, "sites": [["Na", "2i", 0.0587, 0.2697, 0.4429], ["Na", "2i", 0.1397, 0.2638, 0.9836], ["Na", "2i", 0.4364, 0.7599, 0.7448], ["Ni", "2i", 0.3719, 0.6858, 0.3131], ["O", "2i", 0.2423, 0.5948, 0.102], ["O", "2i", 0.2556, 0.9668, 0.3465], ["O", "2i", 0.3067, 0.4189, 0.629]], "relaxed_in": "r²SCAN+U (U = 2.4 eV on Ni)", "before_relaxation": {"source": "a calculated one from the Materials Project", "space_group": "P-1", "cell": {"a": 5.693, "b": 5.797, "c": 6.272, "alpha": 64.74, "beta": 89.12, "gamma": 85.97}, "sites": [["Na", "2i", 0.058, 0.2705, 0.4426], ["Na", "2i", 0.141, 0.2645, 0.9834], ["Na", "2i", 0.4368, 0.7613, 0.7432], ["Ni", "2i", 0.3716, 0.6872, 0.3111], ["O", "2i", 0.2415, 0.5955, 0.1002], ["O", "2i", 0.255, 0.968, 0.3473], ["O", "2i", 0.3068, 0.4208, 0.6282]]}}, "values": {"formation_energy_eV_per_atom": -1.368, "energy_above_hull_meV_per_atom": 19, "band_gap_eV": 1.78, "gap_is_direct": true, "least_direct_gap_eV": 1.78, "density_g_per_cm3": 3.1, "volume_Å3_per_atom": 13.46, "magnetic_order": "antiferromagnetic", "kind_of_order_is_decided_in_this_method": true, "net_moment_μB_per_formula_unit": 0.0, "dimensions_of_bonding": 3, "is_polar": false, "nearest_neighbours_Å": {"Ni–O": 1.81, "Na–O": 2.24}, "neighbours": {"Na1": "5 O at 2.28 to 2.58 Å [distorted NaO₅ square pyramid]", "Na2": "4 O at 2.24 to 2.45 Å [NaO₄, with angles of 89 to 134°]", "Na3": "5 O at 2.33 to 2.54 Å [distorted NaO₅ square pyramid]", "Ni": "4 O at 1.81 to 1.98 Å [NiO₄, with angles of 89 to 121°]", "O1 and O2": "1 Ni at 1.81 to 1.82 Å and 5 Na at 2.26 to 2.52 Å", "O3": "2 Ni at 1.88 and 1.98 Å (91° apart) and 4 Na at 2.24 to 2.58 Å"}, "shortest_distances_of_other_pairs_Å": {"Ni–Ni": 2.77, "Na–Ni": 2.91, "Na–Na": 2.93}, "lowest_mixture_of_other_formulas": [{"formula": "Na5NiO4", "space_group": "Pbca", "share_of_atoms": 0.714, "formation_energy_eV_per_atom": -1.398, "structure_is_from": "the Materials Project"}, {"formula": "NaNiO2", "space_group": "C2/m", "share_of_atoms": 0.286, "formation_energy_eV_per_atom": -1.359, "structure_is_from": "the Materials Project"}], "energy_above_that_mixture_meV_per_atom": 19}, "notes_on_the_results": {"notes": ["Through its 5 O, Na1 shares edges with 6 Na and 2 Ni, and corners with 6 Na (Na–O–Na 90 to 159°) and 3 Ni. Through its 4 O, Na2 shares edges with 5 Na, and corners with 5 Na (Na–O–Na 98 to 162°) and 5 Ni. Through its 5 O, Na3 shares edges with 6 Na and 2 Ni, and corners with 7 Na (Na–O–Na 90 to 162°) and 2 Ni. Through its 4 O, Ni shares edges with 4 Na and 1 Ni, and corners with 10 Na.", "Another structure of this formula, one built by analogy with a form of Na₃FeO₃, in space group P2_1/c, lies 3 meV per atom above the crystal, which counts as a tie, and its volume is about 3% smaller.", "Occupations of the d shells' natural orbitals, out of 1 for each spin, with U = 2.4 eV on Ni: Ni, majority 1.00 × 3, 0.99 × 2 and minority 1.00, 0.99, 0.43, 0.40, 0.28.", "The electrons with a U may settle in several states, and this is the lowest that a search found in this cell."]}, "run_times": {"relaxation_and_ground_state": ["r²SCAN+U single point, 5 runs (spin-polarised): from 11 s (28 atoms, 16 k-points, light settings) to 47 s (14 atoms, 48 k-points) on 4 vCPUs, summing to 2.4 min.", "r²SCAN+U single point (14 atoms, 240 k-points, spin-polarised): 26 s on 16 vCPUs (AMD EPYC).", "r²SCAN+U search for the lowest filling of the orbitals, 2 runs (spin-polarised, light settings): 18 s (28 atoms, 8 k-points) and 21 s (14 atoms, 18 k-points) on 4 vCPUs.", "r²SCAN+U relaxation (14 atoms, 48 k-points, spin-polarised, 5 steps): 9 s on 16 vCPUs (AMD EPYC).", "r²SCAN+U single point, 3 runs (14 atoms, 48 k-points, light settings): from 8 s to 16 s (spin-polarised) on 4 vCPUs (AMD EPYC), summing to 35 s.", "r²SCAN+U single point, 17 runs (spin-polarised): from 6 s (28 atoms, 24 k-points, light settings) to 29 s (28 atoms, 120 k-points) on 16 vCPUs, summing to 3.3 min.", "r²SCAN+U single point with band energies, 2 runs (28 atoms, 120 k-points, spin-polarised): 23 s (bands at 56 k-points) and 30 s (bands at 107 k-points) on 16 vCPUs (AMD EPYC).", "Together these used 91 vCPU-minutes."]}}